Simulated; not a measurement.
{"property": "core-level binding energies and their shifts (XPS)", "surface": "fluorinated wurtzite ZnO(10-10), with 11.9 F per nm²", "species": "SiH2I2 (diiodosilane), after a reaction on the surface. It is split into FH2ISi (with F from the slab, with no bond to the surface) and I (bonded to the surface's Zn). Within the adsorbate 1 I–Si bond opened. Within the slab 2 Zn–F bonds opened.", "structure_from": "r²SCAN+rVV10 in our DFT code relaxed it, after a search with a learned potential. That search was for the whole adsorbate and met this product on the way, so other products may lie lower, and the barrier to it wasn't calculated. In that functional it lies at -2.00 eV from the clean slab and the free adsorbate.", "series": ["Core levels of the products of the adsorption of the disubstituted silanes, SiH2X2, on fluorinated wurtzite ZnO(10-10), with 11.9 F per nm², changing the group X", "Core levels of the products of the adsorption of SiH2I2 on fluorinated crystalline oxides, changing the oxide", "Core levels of the products of the adsorption of SiH2I2 on wurtzite ZnO(10-10), changing how the surface is ended"], "slab": "The slab was cut from the bulk crystal, with 4 bilayers, of which the lowest 2 are held. Some of the top layer's O were each exchanged for two F, at places that were sought with the learned potential PET-MAD and ranked in r²SCAN+rVV10. That layer is an oxyfluoride, with about a quarter of the F below the surface. Its back has the same ending, which is held too. Here its cell has 32 F, 64 Zn, 48 O, Si, 2 H and 2 I in all, on 1.34 nm², which makes 0.75 of the added species per nm². The clean face is metastable, as a rearranged form of a slab of 144 atoms lies about 1.6 eV lower in r²SCAN+rVV10.", "definition": "A binding energy is the energy that takes one electron out of that atom's core shell, with the other electrons relaxed and the nuclei held, as in the main line of an X-ray photoelectron spectrum (XPS). It counts from the clean face's vacuum level, with the substrate's own lines held where they are on the clean face, as spectra are aligned in practice. A measured spectrum counts from the sample's Fermi level, and so lies several eV lower, so it's the distances between the lines here, the substrate's included, that compare with one. A shift is this line less the other, so that a positive one is a higher binding energy. Its initial-state part is the change in the depth of the shell's Kohn–Sham level without a hole, and its final-state part is the rest, which is negative where the hole is better screened. Satellites, multiplets and vibrations are left out.", "method": "Plane-wave PAW DFT in VASP 6.6.1, in r²SCAN, HSE06 and PBEsol, all on that one structure, with a cutoff of 450 eV, real-space projectors, Gaussian smearing of 0.05 eV, the Γ point, and the Coulomb kernel cut off across the vacuum. The PAW files are F, Zn, O, Si_GW, H and I. Each energy is the difference of two self-consistent total energies, with and without the hole (ΔSCF). The hole is spherical and has no spin, and the rest of the core is frozen. The runs have no spin. The electron leaves the slab. Our own classical correction turns the thin slab, with a hole in every cell, into a thick solid with one hole. It treats the hole as a charge in a layered dielectric (after Komsa and Pasquarello, Phys. Rev. Lett. 110, 095505, 2013), whose permittivity is the slab's own answer to a field in r²SCAN. With a hole the bands' fillings are held, with few or no empty bands, so VASP's warnings of too few bands and of their order are expected. The energy is minimised until a step gains under 3 meV, or for at most 16 steps (twice, if those still gain over 30), in PBEsol from the ground state's orbitals, and then in each other functional from the last one's. That aims at the state which grows out of the ground state, though where the hole pulls an empty level down, electrons can drift into it. Charges are Bader's, from critic2, and count the hole's own. They're only a rough guide to a shift, since a hole makes its atom's basin swell, and the border between two atoms of one element moves easily. So a species' gain of Bader electrons overstates what the hole draws from the slab, most of all where its atom is bonded to the surface. A bond here is a distance within about 0.4 Å of the sum of two covalent radii. For H that is 0.3 Å, so a line's fragment may be named without an H that bridges to the surface.", "scale": "The calculation gives only differences, so each functional is made to match one measured line of each element, which no shift depends on: Si 2p3/2 at 107.1 eV in SiH4 gas (our estimate from the 107.3 eV that Ozaki et al., 2016 give for Si 2p, which we take for the doublet's centre); I 3d5/2 at 627.56 eV in HI gas (as given by Beach, 1985); Zn 2p3/2 at 1021.8 eV from the Fermi level in zinc (as given by the X-Ray Data Booklet), with HSE06 made to match r²SCAN on ZnMe2 gas instead; F 1s at 694.31 eV in HF gas (as given by Beach, 1985); O 1s at 539.9 eV in H2O gas (as given by Ozaki et al., 2016). ", "known_errors": "Our lab check was on OH, water and small molecules on oxides, half of them on TiO₂. r²SCAN missed 14 measured shifts between two lines of one element in one sample by 0.30 eV on average, or 11% of their mean size (HSE06 by 0.31 eV and PBEsol by 0.29 eV), and by 1.1 at most, and had the right sign in 14 of the 14 of 0.2 eV or more. It missed 4 distances between lines of unlike elements by 0.34 eV on average, or 0.16% (HSE06 by 0.26 eV and PBEsol by 0.53 eV), and by 0.5 at most. That met our own marks. It had no case like this one, with such a species on this sort of substrate, so these values' errors may be larger. The scale of Zn is set in a metallic crystal, and carries over to other materials less well. On such scales r²SCAN's binding energies of gases were off from measurements by -0.1 to +0.1 eV for Sn, -1.2 to -0.3 eV for Ti, -1.1 to -0.3 eV for Cr, +0.3 to +0.4 eV for Fe and +0.2 to +0.9 eV for Co (at most 0.3%), and no other element was tested. A distance between such a line and another element's has that error too, and shifts between like compounds should be surer. On the molecules by which we chose the PAW files, r²SCAN's shifts differed on average from those of all-electron PySCF, whose whole core relaxes, by 0.18 eV for Si (7%; 6 molecules; 0.11 eV in the final-state part alone), 0.05 eV for I (1%; 3 molecules; 0.32 eV in the final-state part alone), 0.14 eV for Zn (6%; 3 molecules; 0.29 eV in the final-state part alone), 0.03 eV for F (3%; 8 molecules; 0.01 eV in the final-state part alone) and 0.03 eV for O (2%; 8 molecules; 0.05 eV in the final-state part alone). In tests on a few insulators and semiconductors, a line moved by 0.03 eV on average and 0.16 at most with the holes twice as far apart, at the same coverage (21 holes, in PBEsol); by 0.03 eV on average and 0.10 at most with a thicker slab (9 holes, in PBEsol); by 0.01 eV on average and 0.08 at most with a finer k-mesh (15 holes, in PBEsol); by 0.03 eV on average and 0.13 at most with a cutoff of 600 eV and exact projectors (9 holes, in r²SCAN). Between our thin slabs of one compound, the distance of the substrate's own lines from each other varies by up to about 0.4 eV (0.7 in SrTiO₃). No shift of a surface species from a free molecule was checked against measurements, and such a one also has the error of the face's vacuum level. The lines are for this coverage, and include the field of the species in the other cells. In three PBEsol tests outside metals, a quarter of the coverage moved a line by 0.14 to 0.37 eV, or 14 to 27% of the species' change to the vacuum level. A line also depends on its structure: bonds 0.02 Å shorter moved one molecule's Hf 4f by 0.22 eV.", "substrate": {"about": "Its own lines are of a hole on one atom near the clean slab's middle, which is only 6 Å under its outermost atoms, moved by their initial-state shifts to the mean of that element's atoms there.", "binding_energy_eV": {"Zn 2p3/2": {"r²SCAN": 1027.9, "HSE06": 1028.14, "PBEsol": 1027.7}, "O 1s": {"r²SCAN": 537.17, "HSE06": 537.24, "PBEsol": 537.19}}, "standard_deviation_of_those_atoms'_levels_in_r²SCAN_eV": {"Zn": 0.08, "O": 0.09}, "electronic_permittivity_in_the_slab's_middle_in_r²SCAN": 4.3, "change_of_the_vacuum_level_from_the_clean_face's_in_r²SCAN_eV": -0.36}, "lines": [{"line": "Si 2p3/2", "atom": "Si1", "which_is": "Si in H2ISi, bonded to 2 H and I, and to F of the surface", "atoms_like_it_with_itself": 1, "bond_lengths_ang": {"H": [1.47, 1.47], "I": [2.43], "surface F": [1.63]}, "height_over_the_clean_face's_outermost_heavy_atom_ang": 1.6, "binding_energy_eV": {"r²SCAN": 108.39, "HSE06": 108.52, "PBEsol": 108.18}, "shifts": [{"from": "free SiH2I2's Si bonded to 2 H and 2 I", "eV": {"r²SCAN": 0.37, "HSE06": 0.44, "PBEsol": 0.21}, "initial-state_part_in_r²SCAN_eV": 0.71, "final-state_part_in_r²SCAN_eV": -0.34}], "in_r²SCAN": {"bader_charge_without_and_with_the_hole_e": [2.69, 1.77], "species'_gain_of_bader_electrons_with_the_hole": 0.23, "correction_for_the_hole's_images_already_included_eV": 3.11}}, {"line": "I 3d5/2", "atom": "I2", "which_is": "I, bonded to 2 Zn of the surface", "atoms_like_it_with_itself": 1, "bond_lengths_ang": {"surface Zn": [2.56, 2.58]}, "height_over_the_clean_face's_outermost_heavy_atom_ang": 0.2, "binding_energy_eV": {"r²SCAN": 626.55, "HSE06": 626.64, "PBEsol": 626.51}, "shifts": [{"from": "free SiH2I2's I bonded to Si", "eV": {"r²SCAN": -0.09, "HSE06": 0.0, "PBEsol": -0.14}, "initial-state_part_in_r²SCAN_eV": 1.3, "final-state_part_in_r²SCAN_eV": -1.39}], "in_r²SCAN": {"bader_charge_without_and_with_the_hole_e": [-0.3, 0.23], "species'_gain_of_bader_electrons_with_the_hole": 0.43, "correction_for_the_hole's_images_already_included_eV": 2.75}}, {"line": "I 3d5/2", "atom": "I3", "which_is": "I in H2ISi, bonded to Si", "atoms_like_it_with_itself": 1, "bond_lengths_ang": {"Si": [2.43]}, "height_over_the_clean_face's_outermost_heavy_atom_ang": 3.1, "binding_energy_eV": {"r²SCAN": 626.31, "HSE06": 626.39, "PBEsol": 626.27}, "shifts": [{"from": "free SiH2I2's I bonded to Si", "eV": {"r²SCAN": -0.33, "HSE06": -0.26, "PBEsol": -0.38}, "initial-state_part_in_r²SCAN_eV": 0.35, "final-state_part_in_r²SCAN_eV": -0.68}], "in_r²SCAN": {"bader_charge_without_and_with_the_hole_e": [-0.57, 0.15], "species'_gain_of_bader_electrons_with_the_hole": 0.15, "correction_for_the_hole's_images_already_included_eV": 3.2}}, {"line": "Zn 2p3/2", "atom": "Zn4", "which_is": "surface Zn bonded to 2 F and O, and to I of the species", "atoms_like_it_with_itself": 1, "bond_lengths_ang": {"F": [1.95, 2.04], "O": [1.99], "species I": [2.56]}, "height_over_the_clean_face's_outermost_heavy_atom_ang": -1.3, "binding_energy_eV": {"r²SCAN": 1028.65, "HSE06": 1028.84, "PBEsol": 1028.39}, "shifts": [{"from": "the substrate's own line", "eV": {"r²SCAN": 0.75, "HSE06": 0.71, "PBEsol": 0.69}, "initial-state_part_in_r²SCAN_eV": 0.38, "final-state_part_in_r²SCAN_eV": 0.37}], "in_r²SCAN": {"bader_charge_without_and_with_the_hole_e": [1.26, 1.79], "correction_for_the_hole's_images_already_included_eV": 2.68}}, {"line": "F 1s", "atom": "F5", "which_is": "surface F bonded to Si of the species", "atoms_like_it_with_itself": 1, "bond_lengths_ang": {"species Si": [1.63]}, "height_over_the_clean_face's_outermost_heavy_atom_ang": 0.1, "binding_energy_eV": {"r²SCAN": 692.67, "HSE06": 692.67, "PBEsol": 692.48}, "in_r²SCAN": {"bader_charge_without_and_with_the_hole_e": [-0.86, -0.07], "correction_for_the_hole's_images_already_included_eV": 2.95}}, {"line": "Zn 2p3/2", "atom": "Zn6", "which_is": "surface Zn bonded to 2 O and F, and to I of the species", "atoms_like_it_with_itself": 1, "bond_lengths_ang": {"O": [1.9, 2.08], "F": [1.94], "species I": [2.58]}, "height_over_the_clean_face's_outermost_heavy_atom_ang": -1.1, "binding_energy_eV": {"r²SCAN": 1028.15, "HSE06": 1028.34, "PBEsol": 1027.96}, "shifts": [{"from": "the substrate's own line", "eV": {"r²SCAN": 0.25, "HSE06": 0.2, "PBEsol": 0.26}, "initial-state_part_in_r²SCAN_eV": 0.05, "final-state_part_in_r²SCAN_eV": 0.2}], "in_r²SCAN": {"bader_charge_without_and_with_the_hole_e": [1.21, 1.73], "correction_for_the_hole's_images_already_included_eV": 2.68}}], "agreement_of_the_functionals": {"shifts_whose_sign_they_agree_on": 4, "shifts_whose_sign_they_disagree_on": 0, "other_shifts_within_0.1_eV_of_zero_in_one_or_more": 1, "their_mean_span": "0.12 eV, or 34% of the shifts' mean size"}, "clean_face's_top_atoms'_binding_energies_in_r²SCAN_eV": ["F bonded to 2 Zn, 0.0 Å deep: 690.70", "Zn bonded to 2 O and 2 F, 1.2 Å deep: 1028.17", "F bonded to 3 Zn, 1.9 Å deep: 691.98", "Zn bonded to 3 F and O, 1.4 Å deep: 1028.73", "Zn bonded to 3 O and F, 2.6 Å deep: 1027.94", "F bonded to 2 Zn, 0.6 Å deep: 691.15"], "structure": {"about": "In Å, with z along the outward normal. The atoms with lines are numbered, and the rest of the species and the slab's nearest atoms follow.", "cell_ang": [[12.903, 0.0, 0.0], [0.0, 10.392, 0.0], [0.0, 0.0, 26.0]], "atoms": ["Si1 0.00 0.00 0.00", "I2 2.65 -4.28 -1.39", "I3 0.67 -1.83 1.45", "Zn4 0.74 -3.47 -2.90", "F5 0.64 -0.27 -1.47", "Zn6 4.55 -3.15 -2.74", "H -1.46 -0.03 -0.15", "H 0.59 1.22 0.55", "O 4.18 -1.40 -3.37", "F 6.12 -3.18 -1.60", "F -0.66 -3.17 -1.59", "O -0.72 -3.95 -4.16", "F 0.94 -1.61 -3.72", "O 5.86 -3.92 -4.16", "F 2.27 -4.08 -4.56", "Zn 0.89 1.70 -2.93", "F -0.54 2.06 -1.61", "F 2.64 1.61 -2.13", "Zn 7.41 -3.44 -3.00", "Zn -2.13 -3.18 -2.84", "Zn 5.66 -0.66 -4.25", "Zn -0.80 -0.67 -4.24", "Zn -0.82 -5.88 -4.25", "Zn 5.65 -5.83 -4.26", "Zn 2.69 -0.95 -4.35", "F 0.92 -6.71 -3.61", "O -0.66 1.24 -4.13", "Zn 2.65 -6.03 -4.28", "Zn -2.07 2.01 -2.83", "Zn -0.69 -3.30 -6.01", "F 7.42 -1.44 -3.59", "F -3.83 1.50 -2.15"]}, "run_times": ["the ground state of a slab in VASP, in PBEsol and then r²SCAN and then HSE06, with its answer to a field (149 atoms): 3,941 s on 16 vCPUs (AMD EPYC).", "a core hole of a slab in VASP, in PBEsol and then r²SCAN and then HSE06, 6 runs (149 atoms): 2,778 to 3,500 s each on 16 vCPUs (AMD EPYC)."]}